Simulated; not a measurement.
{"defect": "interstitial H", "place": "5.1 Å into the amorphous Al₂O₃ from interface 1, the Ga face, (0001), of Al₀.₂₅Ga₀.₇₅N under Al₂O₃", "stack": "Al₂O₃ on Al₀.₂₅Ga₀.₇₅N(0001)", "series": ["interstitial H beside site 157 in a stack of Al₂O₃ on GaN(0001), and in stacks of the same bonding, by the channel's share of Al"], "model": "The clean cell has 285 atoms and is 11.5 × 11.5 Å in the plane. It repeats 13 Å of Al₀.₂₅Ga₀.₇₅N and 11 Å of amorphous Al₂O₃, with no vacuum. The cell is a periodic stack of 13 Å of Al₀.₂₅Ga₀.₇₅N(0001), at GaN's r²SCAN lattice in the plane, and 11 Å of amorphous Al₂O₃, of about 3.2 g/cm³. The alloy's Al atoms lie at random, while its band edges are those of an ordered crystal. The channel's two faces have 12 N–Al, 10 Ga–O, 4 Al–O, 3 N–H and 1 Ga–H bonds. The film has just enough oxygen to close every shell. The learned potentials NEP89 and PET-MAD melted the film and cooled it over about 110 ps, with restraints that kept the faces' chosen bonds, the layers and a small dipole, and hindered its crystallising. It was chosen from several such quenches for a clean gap and a weak field in the channel, in r²SCAN, as Al₂O₃ on GaN(0001), whose elements were then changed. r²SCAN made and undid 24 defects in it, to let it settle, and relaxed its atoms and its period. A real interface has many local structures, and this is only one model. The disorder of so small a cell leaves a built-in field of about 0.6 V/nm in the film, in HSE06, which shifts its levels with depth. The Al₂O₃ has partly ordered, following the crystal, with its O in five planes, so it is no true glass, though its band edges are taken as the glass's.", "method": "Plane-wave PAW DFT in our DFT code, with waves that fade out about a cutoff of 510 eV and end at 561, the one k-point (¼, ¼, ¼) and 0.01 eV of Gaussian smearing. The meta-GGA r²SCAN and the screened hybrid HSE06 each relaxed all the atoms, at a fixed lattice. The learned potential PET-MAD, which knows no charge, relaxed 70 starts near this site and proposed 30 forms. Rough neutral single points, and then the relaxed states' orbitals, suggested which charges could be stable with the Fermi level between about -0.3 and 5.1 eV on HSE06's scale below. No charge past ±4 was tried, nor past ±2 in a cell that differs from the clean one only by an O atom or an added H. r²SCAN relaxed the likeliest forms, and some that were built by rule, with the charge +1, 0 or −1. In each charge that it held, it also relaxed any new form among the lowest two that another learned potential found from those forms and 32 or more distortions. That search had two rounds, whose starts and forms are counted together, repeats included. The second had more and other distortions, and handed up to twice as many forms to r²SCAN. HSE06 relaxed the lowest of them and further starts, with the charge +1, 0 or −1. Each charge's lowest state was then solved again, in every functional, with a free spin and a search for lower electronic states. A charge counts only if it stays at the defect. Its periodic images are removed by this study's own solution of Komsa and Pasquarello's model, with a Gaussian charge and a fitted dipole between layers of calculated permittivity, lined up at the far atoms. As a check, HSE06 relaxed each state again in a cell of twice the area, without that search. A layer's band edges are calculated apart, in the same functional on a k-mesh, and lined up by the potential at its inner atoms. They are the bulk material's, and lack a thin layer's confinement, though a monolayer's are those of the lone sheet. A crystal's have r²SCAN's shift from spin–orbit coupling, which nothing else has, and a glass's lie in the tails of its bands. No energy has vibrations or temperature.", "known_errors": "Against 10 measured levels of dangling bonds at Si and SiC under SiO₂, HSE06 was 0.58 eV off on average (28% of the gap). That failed our check, as it did no better between like cases than predicting no change. On Si its +1/0 levels were on average 0.31 eV too low (28%), and its 0/−1 levels 0.13 eV too high (12%). On SiC those of a C adatom over a second-layer C, which may not be the measured centre, were 2.01 eV too high (62%). On the hollow site, which was tried afterwards, its +1/0 level was 0.43 eV too low (13%), and its 0/−1 level 0.92 eV too high (28%). Against 46 measured levels of main-group defects in bulk crystals, placed in the middle of such stacks' channels, HSE06 gave a value for 43, and was 0.13 eV off on average (7% of the gap). That missed our marks, but beat predicting no change between like cases. Against 24 measured levels of transition metals placed likewise, HSE06 was 0.18 eV off on average (13% of the gap). That passed our check. Against 9 measured levels in insulators, which are less surely assigned, HSE06 gave a value for 7, and was 0.54 eV off on average (8% of the insulator's calculated gap), mostly too low. That missed our marks, but beat predicting no change between like cases. Against 36 measured valence offsets at insulators, HSE06 was 0.73 eV off on average (36% of their size), mostly too low. That missed our marks, but beat predicting no change between like cases. HSE06's isotropic hyperfine couplings were a median of 22% from 9 measured ones. That missed our marks, but beat predicting no change between like cases. This stack's HSE06 barrier for holes from Al₀.₂₅Ga₀.₇₅N into amorphous Al₂O₃, at its (0001) face, is 0.77 eV (77%) under the median of 2 laboratories' measurements. This stack's HSE06 barrier for electrons from Al₀.₂₅Ga₀.₇₅N into amorphous Al₂O₃, at its (0001) face, is 0.64 eV (30%) under one laboratory's measurement. A 4×4 k-mesh moved r²SCAN's formation energies of seven defects by up to 0.03 eV (about 1%) in a stack on Si that is 12 Å wide, and a Si vacancy's by 0.18 eV (about 5%) in one of 11 Å. The search for forms had one round unless the method says two, and it can miss a lower one, above all in a glass. After one round, a harder search put some charge over 0.1 eV lower in r²SCAN in 18 of 70 random defects, by 0.55 eV on average (19% of those formation energies) and up to 1.3. After two, a third round did so in 8 of 50 others, by 0.47 eV on average (23% of those formation energies) and up to 1.0. A state with fewer than two unpaired electrons had our DFT code's light search for lower electronic states, and its standard one lowered none of 180 such states. In 139 defects, VASP's r²SCAN levels on the same structures differed by 0.02 eV on average (0.8% of the first layer's HSE06 gap).", "notes": ["In charge 0 the atoms ended in different forms in HSE06 and r²SCAN, so part of their difference is one of structure.", "In HSE06's charge 0 the H is no atom or hydride, but still a proton on an anion, and each electron beyond charge +1 lies on the stack's own atoms beside it.", "The defect may have further levels in its own layer's wider gap, since a charge whose orbital lies in the bands of Al₀.₂₅Ga₀.₇₅N can't be kept on it here.", "In charge −1 it lies 3.5 Å into the amorphous Al₂O₃ from interface 1, the Ga face, (0001), of Al₀.₂₅Ga₀.₇₅N under Al₂O₃.", "At a level outside the gap of Al₀.₂₅Ga₀.₇₅N, one of the two charges would in time give its carrier to those bands. It stays at the defect here, since this thin cell's gap is wider or its own atoms hold it."], "conventions": "Edges, levels and orbitals count from each functional's own valence edge of Al₀.₂₅Ga₀.₇₅N, where that layer comes nearest to the defect. A formation energy has the Fermi level there, and exchanges atoms with H₂ molecules. Atoms keep their numbers in the clean stack. The near atoms' places count from the defect's centre, with z across the layers. Each is at its periodic image nearest that, so a bond may cross the cell's edge. An IAO charge is an atom's charge in our DFT code's intrinsic atomic orbitals. A distortion includes any shift of whole layers against each other, which so small a cell can exaggerate.", "band_edges_eV": {"HSE06": {"Al₀.₂₅Ga₀.₇₅N": {"valence": 0.0, "conduction": 3.71}, "amorphous Al₂O₃": {"valence": -0.63, "conduction": 4.81}}, "HISS": {"Al₀.₂₅Ga₀.₇₅N": {"valence": 0.0, "conduction": 4.6}, "amorphous Al₂O₃": {"valence": -0.84, "conduction": 5.67}}, "TASK": {"Al₀.₂₅Ga₀.₇₅N": {"valence": 0.0, "conduction": 3.67}, "amorphous Al₂O₃": {"valence": -0.47, "conduction": 5.64}}, "r²SCAN": {"Al₀.₂₅Ga₀.₇₅N": {"valence": 0.0, "conduction": 2.89}, "amorphous Al₂O₃": {"valence": -0.35, "conduction": 4.02}}, "G₀W₀ from HSE06, in the bulk crystal, on HSE06's scale, with no like correction to the defect's levels": {"known_error": "G₀W₀'s edges aren't shown to be better than the hybrids'. It has no vertex terms or vibrations, its gap of Si is 1.41 eV, or 26% over the 1.12 measured at room temperature, and a start from r²SCAN made seven crystals' gaps 6 to 15% narrower.", "Al₀.₂₅Ga₀.₇₅N": {"valence": -0.83, "conduction": 3.65}}}, "lowest held charges as the Fermi level rises through the gap of Al₀.₂₅Ga₀.₇₅N": {"HSE06": ["+1", "−1"], "HISS": ["+1", "−1"], "TASK": ["+1", "−1"], "r²SCAN": ["+1", "−1"]}, "charge_transition_levels": [{"charges": "+1/0", "eV": {"HSE06": 4.95, "HISS": 5.55, "TASK": 4.63, "r²SCAN": 4.23}, "against Al₀.₂₅Ga₀.₇₅N": {"over the conduction edge": ["HSE06", "HISS", "TASK", "r²SCAN"]}, "in_HSE06": {"both_charges_can_be_the_lowest": false, "mass_weighted_distortion_angstrom_root_u": 3.4, "note": "The two charges differ in their bonds, so the distortion and any relaxation energy include that rebonding, which may have a barrier.", "from the edges of Al₀.₂₅Ga₀.₇₅N, eV": {"over_valence": 4.95, "under_conduction": -1.23}, "from the edges of amorphous Al₂O₃, eV": {"over_valence": 5.57, "under_conduction": -0.14}, "at the fixed atoms of charge 0": {"vertical_level_eV": 2.69, "relaxation_energy_eV": 2.26}, "eV in a cell of twice the area": 4.92}}, {"charges": "+1/−1", "eV": {"HSE06": 3.22, "TASK": 2.67, "r²SCAN": 2.58}, "against Al₀.₂₅Ga₀.₇₅N": {"in the gap": ["HSE06", "HISS", "TASK", "r²SCAN"]}, "in_HSE06": {"both_charges_can_be_the_lowest": true, "mass_weighted_distortion_angstrom_root_u": 8.7, "note": "The two charges differ in their bonds, so the distortion and any relaxation energy include that rebonding, which may have a barrier.", "from the edges of Al₀.₂₅Ga₀.₇₅N, eV": {"over_valence": 3.22, "under_conduction": 0.49}, "from the edges of amorphous Al₂O₃, eV": {"over_valence": 3.85, "under_conduction": 1.59}, "eV in a cell of twice the area": 3.2}}, {"charges": "0/−1", "eV": {"HSE06": 1.5, "HISS": 1.9, "TASK": 0.71, "r²SCAN": 0.93}, "against Al₀.₂₅Ga₀.₇₅N": {"in the gap": ["HSE06", "HISS", "TASK", "r²SCAN"]}, "in_HSE06": {"both_charges_can_be_the_lowest": false, "mass_weighted_distortion_angstrom_root_u": 8.0, "note": "The two charges differ in their bonds, so the distortion and any relaxation energy include that rebonding, which may have a barrier.", "from the edges of Al₀.₂₅Ga₀.₇₅N, eV": {"over_valence": 1.5, "under_conduction": 2.22}, "from the edges of amorphous Al₂O₃, eV": {"over_valence": 2.12, "under_conduction": 3.31}, "at the fixed atoms of charge −1": {"vertical_level_eV": -0.09, "relaxation_energy_eV": 1.59}, "eV in a cell of twice the area": 1.48}}], "U = E(q+1) + E(q−1) − 2E(q), in eV, by q": {"0": {"TASK": -3.92}}, "charge_states": [{"charge": "+1", "in_HSE06": {"net_spin_moment_mu_B": 0, "atoms": [{"atom": "H286", "bonds_angstrom": {"O263": 0.985}, "iao_charge": 0.37}, {"atom": "Al173", "bonds_angstrom": {"O265": 1.761, "O221": 1.822, "O172": 1.847, "O201": 1.853, "O243": 2.092}, "iao_charge": 1.3, "iao_charge_in_the_clean_stack": 1.31}, {"atom": "O263", "bonds_angstrom": {"H286": 0.985, "Al252": 1.857, "Al248": 1.895}, "bond_angles_degrees": [100.4, 110.1, 149.5], "iao_charge": -0.77, "iao_charge_in_the_clean_stack": -0.89}], "new_bonds_angstrom": {"Al173–O243": 2.09, "O263–H286": 0.99}, "broken_bonds_angstrom": {"Al173–O263": 2.92}, "largest_move_of_a_host_atom_angstrom": {"within 5 Å": 0.49, "beyond": 0.19}, "included_correction_for_periodic_images_eV": 0.11, "near_atoms_angstrom": {"O263": [-0.3, 0.9, 0.63], "H286": [0.6, 1.25, 0.41], "Al248": [-0.18, -0.34, 2.06], "Al252": [-1.32, 1.77, -0.65], "O281": [0.31, 1.34], "O212": [1.3, 0.56, -1.94], "Al178": [-0.28, -2.55, -0.26], "O225": [-1.39, 0.66, -2.11], "O197": [-0.53, -1.97], "O274": [2.67, -1.02, 0.27], "O221": [1.61, 0.32, 2.38], "Al230": [-0.17, -0.48, -2.85], "O201": [2.05, 2.02, 0.34], "Al231": [2.77, 0.55, -0.64], "O193": [-0.74, 2.12], "O227": [-2.98, 1.13, -0.34], "O170": [-1.94, -2.89, 0.27], "Al173": [1.86, 2.12, 2.18], "O172": [0.46, 3.32, 2.22], "O243": [1.72, 2.0, 4.26], "O265": [3.31, 3.01, 2.62]}}, "change of HSE06's formation energy in a cell of twice the area, eV": 0.03, "higher_forms_without_the_electronic_search": {"r²SCAN": [{"eV_higher": 0.38, "net_spin_moment_mu_B": 0, "new_bonds_angstrom": {"O217–H286": 0.96}, "broken_bonds_angstrom": {"Al196–O234": 2.64}}, {"eV_higher": 0.51, "net_spin_moment_mu_B": 0, "new_bonds_angstrom": {"O197–H286": 0.98}, "broken_bonds_angstrom": {"O197–Al275": 2.76}}, {"eV_higher": 0.74, "net_spin_moment_mu_B": 0, "new_bonds_angstrom": {"O278–H286": 0.98}}, {"eV_higher": 0.83, "net_spin_moment_mu_B": 0, "new_bonds_angstrom": {"O158–H286": 0.98, "O212–Al228": 1.97}, "broken_bonds_angstrom": {"O158–Al230": 2.33, "O212–Al231": 2.64}}, {"eV_higher": 0.88, "net_spin_moment_mu_B": 0, "new_bonds_angstrom": {"O154–H286": 0.98}, "broken_bonds_angstrom": {"O154–Al275": 2.29}}, {"eV_higher": 1.31, "net_spin_moment_mu_B": 0, "new_bonds_angstrom": {"O206–H286": 0.99, "Al214–O238": 2.0}, "broken_bonds_angstrom": {"O238–Al279": 2.44}}]}}, {"charge": "0", "formation_energy_eV": {"r²SCAN": 2.19}, "in_HSE06": {"net_spin_moment_mu_B": 1, "atoms": [{"atom": "H286", "bonds_angstrom": {"O263": 1.03}, "iao_charge": 0.29}, {"atom": "Al178", "bonds_angstrom": {"O197": 1.81, "O170": 1.826, "O207": 1.893, "O281": 1.988}, "bond_angles_degrees": [83.0, 93.3, 98.4, 103.7, 119.5, 161.1], "iao_charge": 1.05, "iao_charge_in_the_clean_stack": 1.37}, {"atom": "Al173", "bonds_angstrom": {"O265": 1.782, "O201": 1.783, "O221": 1.805, "O172": 1.834}, "bond_angles_degrees": [102.3, 103.3, 103.5, 103.8, 119.9, 121.2], "iao_charge": 1.32, "iao_charge_in_the_clean_stack": 1.31}, {"atom": "O263", "bonds_angstrom": {"H286": 1.03, "Al252": 1.85, "Al248": 1.901}, "bond_angles_degrees": [92.3, 98.5, 152.6], "iao_charge": -0.78, "iao_charge_in_the_clean_stack": -0.89}], "new_bonds_angstrom": {"O263–H286": 1.03}, "broken_bonds_angstrom": {"Al173–O263": 2.89}, "largest_move_of_a_host_atom_angstrom": {"within 5 Å": 0.54, "beyond": 0.2}, "hirshfeld_spins": {"Al178": 0.3, "H286": 0.12, "O263": 0.09, "O197": 0.07}, "hyperfine_couplings_MHz": [{"atom": "Al178", "isotope": "Al-27", "isotropic": 622.1, "principal_values": [595.8, 597.3, 673.2]}, {"atom": "O263", "isotope": "O-17", "isotropic": -124.1, "principal_values": [-149.6, -111.6, -111.1]}, {"atom": "O197", "isotope": "O-17", "isotropic": -99.5, "principal_values": [-120.0, -89.9, -88.6]}, {"atom": "O281", "isotope": "O-17", "isotropic": -90.8, "principal_values": [-103.3, -84.7, -84.2]}], "localised_orbitals": [{"eV": 3.4, "spin": "up", "filling": 1.0, "share_on_the_near_atoms": 0.85, "largest_shares": {"H286": 0.26, "Al178": 0.24, "O197": 0.09, "O263": 0.08}}], "included_correction_for_periodic_images_eV": 0.0, "near_atoms_angstrom": {"H286": [0.0, 0.0, 0.0], "O263": [-0.31, 0.77, 0.61], "Al248": [-0.17, -0.32, 2.17], "Al252": [-1.27, 1.75, -0.63], "Al178": [-0.24, -2.3, -0.3], "O281": [0.4, -1.87, 1.53], "O212": [1.36, 0.55, -2.0], "O225": [-1.35, 0.62, -2.08], "O274": [2.7, -0.99, 0.3], "Al231": [2.77, 0.58, -0.64], "Al230": [-0.19, -0.56, -2.86], "O221": [1.63, 0.38, 2.43], "O201": [2.11, 2.09, 0.24], "O193": [-1.88, -0.76], "O197": [-0.64, -2.13, -2.06], "O227": [-2.97, 1.15, -0.35], "O170": [-1.88, -2.84, 0.29], "Al173": [1.84, 2.12, 2.01], "O207": [1.21, -3.51, -0.27], "O172": [0.46, 3.32, 2.2], "O265": [3.26, 3.01, 2.59]}}, "change of HSE06's formation energy in a cell of twice the area, eV": 0.01, "higher_forms_without_the_electronic_search": {"HSE06": [{"eV_higher": 0.05, "net_spin_moment_mu_B": 1}], "r²SCAN": [{"eV_higher": 0.08, "net_spin_moment_mu_B": 1, "new_bonds_angstrom": {"Al178–H286": 1.93}, "broken_bonds_angstrom": {"Al173–O263": 2.77}}, {"eV_higher": 0.22, "net_spin_moment_mu_B": 1, "new_bonds_angstrom": {"Al276–H286": 1.93}}]}}, {"charge": "−1", "formation_energy_eV": {"HSE06": 3.73, "HISS": 4.21, "r²SCAN": 3.13}, "in_HSE06": {"net_spin_moment_mu_B": 0, "atoms": [{"atom": "H286", "bonds_angstrom": {"Al276": 1.71, "Al178": 1.866}, "bond_angles_degrees": [156.0], "iao_charge": -0.29}], "new_bonds_angstrom": {"Al178–H286": 1.87, "Al276–H286": 1.71}, "largest_move_of_a_host_atom_angstrom": {"within 5 Å": 0.42, "beyond": 0.12}, "localised_orbitals": [{"eV": 0.36, "spin": "both", "filling": 1.0, "share_on_the_near_atoms": 0.88, "largest_shares": {"H286": 0.31, "O217": 0.3, "O197": 0.08}}], "included_correction_for_periodic_images_eV": 0.11, "near_atoms_angstrom": {"O263": [-0.18, 1.14, 0.96], "Al248": [-0.17, -0.32, 2.01], "Al252": [-1.16, 1.74, -0.47], "O281": [0.27, -1.91, 1.27], "O225": [-1.3, 0.7, -1.99], "O212": [1.37, 0.6, -2.02], "O197": [-0.5, -1.84, -1.93], "Al178": [-0.32, -2.73, -0.43], "Al230": [-0.11, -0.37, -2.83], "O274": [2.7, -1.0, 0.27], "Al231": [2.81, 0.57, -0.67], "O193": [-0.73, 2.14], "O221": [1.7, 0.32, 2.43], "O201": [2.14, 2.08, 0.12], "O227": [-2.88, 1.05, -0.21], "O170": [-1.97, -2.91, 0.25], "H286": [-0.66, -4.14, -1.6], "Al276": [-0.45, -5.08, -3.01]}}, "change of HSE06's formation energy in a cell of twice the area, eV": -0.01, "higher_forms_without_the_electronic_search": {"r²SCAN": [{"eV_higher": 0.25, "net_spin_moment_mu_B": 0, "new_bonds_angstrom": {"Al178–H286": 1.64, "Al192–O263": 2.08}}, {"eV_higher": 0.61, "net_spin_moment_mu_B": 0, "new_bonds_angstrom": {"Ga139–H286": 1.85, "Al143–H286": 1.83}}, {"eV_higher": 0.99, "net_spin_moment_mu_B": 0, "new_bonds_angstrom": {"Ga140–O162": 2.04, "Al143–O162": 2.05, "Al147–H286": 1.67, "Al200–H286": 1.67, "O212–Al228": 2.0}, "broken_bonds_angstrom": {"O162–Al200": 3.35, "O212–Al230": 2.42}}]}}], "agreement_of_the_functionals": {"formation_energies_of_one_sign": "3 of 3"}, "run_times": ["r²SCAN relaxation in our DFT code, 37 runs (285 to 286 atoms): 55 to 666 s each on 16 vCPUs (AMD EPYC, AMD EPYC 9755, Intel Xeon, Intel Xeon 6975P-C).", "search of the defect's forms with the learned potential PET-MAD, 2 runs (286 atoms): 321 to 721 s each on 16 vCPUs (AMD EPYC).", "r²SCAN single point with a search for lower states in our DFT code, 4 runs (285 to 286 atoms): 111 to 342 s each on 16 vCPUs (AMD EPYC, AMD EPYC 9755, Intel Xeon, Intel Xeon 6975P-C).", "r²SCAN rough single points on the proposed forms in our DFT code, 4 runs (286 atoms): 105 to 156 s each on 16 vCPUs (AMD EPYC, AMD EPYC 9755).", "relaxations with a learned potential, and not DFT, 6 runs (286 atoms): 10 to 18 s each on one shared H100.", "HSE06 relaxation in our DFT code, 3 runs (285 to 286 atoms): 314 to 458 s each on 16 vCPUs (AMD EPYC, Intel Xeon 6975P-C).", "HSE06 single point with a search for lower states in our DFT code (285 atoms): 36 s on one H200.", "HSE06 relaxation in our DFT code, 2 runs (286 atoms): 521 to 1,137 s each on 32 vCPUs (Intel Xeon).", "HSE06 single point with a search for lower states in our DFT code, 5 runs (286 atoms): 812 to 1,804 s each on 32 vCPUs (AMD EPYC, AMD EPYC 9755, Intel Xeon).", "HISS single point with a search for lower states in our DFT code, 3 runs (286 atoms): 647 to 973 s each on 32 vCPUs (AMD EPYC, Intel Xeon).", "HISS single point with a search for lower states in our DFT code (285 atoms): 59 s on one H200.", "TASK single point with a search for lower states in our DFT code, 4 runs (285 to 286 atoms): 141 to 402 s each on 16 vCPUs (AMD EPYC, Intel Xeon).", "HSE06 relaxation in our DFT code (570 atoms): 31 s on one H200.", "HSE06 relaxation in our DFT code, 3 runs (571 atoms): 36 to 83 s each on one H100."]}